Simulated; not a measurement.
{"formula": "MgSnF4", "space_group": "P-1", "property": "elastic stiffness", "method": {"name": "r²SCAN, from the stresses under strains of about 1% with the atoms relaxed, at 0 K", "program": "dft", "known_error": "In our tests of r²SCAN on semiconductors and insulators without moments, the bulk modulus was typically 6% from the measured one (167 crystals), and the shear modulus 4%, mostly too high (57)."}, "notes": ["The constants are the independent ones, in Voigt's notation, with x along a and y in the plane of a and b.", "The first three moduli are a polycrystal's, as Hill's means of Reuss's and Voigt's bounds, and they give the sound speeds and the Debye temperature. The hydrostatic bulk modulus is a single crystal's, in the limit of zero pressure. The minimum conductivity is Cahill's estimate of what vibrations alone would carry in the same solid fully disordered, at high temperature, and isn't the crystal's.", "An elastically stable crystal can still have unstable vibrations.", "The values leave out spin–orbit coupling.", "The remaining notes are on the crystal's structure and ground state.", "The gap of a halide in r²SCAN is typically 25 to 35% too narrow, by our tests."], "caution": "The crystal's structure or ground state is in some doubt; see the notes after the results.", "structure": {"cell": {"a": 4.967, "b": 5.423, "c": 6.6, "alpha": 73.39, "beta": 71.06, "gamma": 89.87}, "sites": [["Mg", "1a", 0, 0, 0], ["Mg", "1e", 0.5, 0.5, 0], ["Sn", "2i", 0.231, 0.7337, 0.5722], ["F", "2i", 0.0183, 0.9669, 0.3066], ["F", "2i", 0.1864, 0.4475, 0.298], ["F", "2i", 0.2425, 0.3382, 0.8856], ["F", "2i", 0.3367, 0.8193, 0.8846]], "relaxed_in": "r²SCAN", "starting_structure": "a calculated one from the Alexandria database"}, "values": {"bulk_modulus_GPa": 37.8, "shear_modulus_GPa": 32.8, "young_modulus_GPa": 76.2, "poisson_ratio": 0.16, "elastically_stable": true, "elastic_constants_GPa": {"C11": 83.0, "C12": 24.6, "C13": 18.1, "C22": 90.3, "C23": 15.7, "C33": 68.1, "C44": 31.0, "C55": 41.2, "C66": 39.6, "C14": -6.7, "C15": 8.1, "C16": -4.8, "C24": 9.9, "C25": 6.4, "C26": 4.6, "C34": -1.0, "C35": 15.7, "C36": 2.0, "C45": -0.8, "C46": -1.6, "C56": -7.8}, "density_g_per_cm3": 4.54, "hydrostatic_bulk_modulus_GPa": 35.8, "bulk_modulus_bounds_GPa": [35.8, 39.8], "shear_modulus_bounds_GPa": [31.0, 34.6], "universal_anisotropy_index": 0.7, "bulk_over_shear_modulus": 1.15, "young_moduli_along_x_y_z_GPa": [69.5, 75.5, 57.7], "linear_compressibilities_along_x_y_z_per_TPa": [7.62, 7.52, 12.8], "longitudinal_sound_speed_km_per_s": 4.24, "transverse_sound_speed_km_per_s": 2.69, "mean_sound_speed_km_per_s": 2.96, "debye_temperature_K": 371, "minimum_lattice_thermal_conductivity_W_per_m_K": 0.95}, "ground_state": {"method": "r²SCAN", "program": "dft", "energy_above_hull_meV_per_atom": 27, "magnetic_order": "none"}, "notes_on_the_results": {"notes": ["The remaining notes are on the crystal's structure and ground state.", "Learned potentials relaxed some other structures of this formula and put them higher, and DFT didn't calculate them, so one may still be lower."]}, "run_times": {"this_property": ["r²SCAN relaxation in a fixed cell for the elastic constants, 13 runs (12 atoms, 120 k-points): from 7 s (4 steps) to 24 s (5 steps) on 16 vCPUs (AMD EPYC), summing to 2.6 min."]}}